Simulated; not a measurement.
{"material": "amorphous Si₆₄Al₃₆ oxynitride with 55% N", "nominal_atomic_percent": {"Al": 14.83, "N": 32.34, "O": 26.46, "Si": 26.37}, "how_its_cells_were_made": "The learned potential PET-MAD-S 1.6 cooled 6 melts of about 101 atoms (starting temperature 3700 to 4200 K) at 82 to 92 K/ps, with its pressure corrected to DFT's, to 45% of their starting temperature, and then to 300 K in a few ps. VASP, in r²SCAN+rVV10 without spin, then relaxed each glass's atoms and volume at 0 K. Springs kept the hot anions from pairing. So fast a quench leaves more disorder than a real glass has, and the composition may really crystallise or unmix.", "cell": "Number 5 of 6. One cell's values scatter about the glass's.", "atoms_in_the_cell": {"Al": 15, "N": 33, "O": 27, "Si": 27}, "structure": {"method": "A learned potential's quench, last relaxed in r²SCAN+rVV10 by our DFT code.", "cubic_cell_side_angstrom": 10.691, "positions_angstrom": {"Al": [[1.72, 0.22, 6.13], [5.68, 7.42, 9.57], [3.21, 6.58, 5.51], [0.86, 9.31, 8.11], [4.22, 4.97, 0.53], [1.78, 3.89, 9.91], [5.0, 0.62, 2.54], [7.17, 8.04, 4.77], [9.59, 4.9, 0.33], [6.2, 0.33, 0.1], [1.91, 6.68, 9.86], [0.92, 6.09, 7.41], [3.55, 4.31, 3.43], [8.91, 2.53, 1.49], [7.62, 4.93, 5.26]], "N": [[3.19, 3.45, 0.28], [3.13, 5.59, 2.01], [2.77, 0.71, 10.41], [3.16, 0.63, 5.08], [6.55, 7.73, 7.97], [8.01, 0.58, 10.23], [7.51, 8.33, 2.99], [0.56, 5.91, 2.99], [9.15, 8.97, 0.82], [2.23, 5.2, 8.55], [0.78, 5.19, 0.14], [0.88, 2.4, 9.24], [7.38, 3.11, 5.37], [8.42, 8.67, 5.99], [4.17, 6.69, 7.03], [0.05, 10.36, 9.48], [2.56, 7.64, 4.02], [0.39, 9.68, 6.37], [9.91, 9.68, 3.65], [3.21, 1.11, 2.34], [8.75, 3.26, 10.48], [6.76, 7.76, 0.27], [5.29, 1.71, 0.95], [0.74, 1.26, 4.33], [5.84, 0.98, 4.14], [6.6, 2.17, 8.06], [5.26, 10.54, 9.26], [9.1, 2.2, 7.84], [4.2, 6.37, 9.85], [2.31, 3.2, 4.11], [7.38, 2.6, 2.48], [1.56, 5.91, 5.74], [2.24, 10.68, 8.04]], "O": [[4.75, 2.65, 6.08], [8.55, 5.51, 3.94], [4.93, 7.68, 2.39], [10.4, 4.5, 8.1], [3.91, 2.02, 8.44], [9.91, 1.18, 1.99], [9.75, 4.03, 1.99], [5.57, 8.44, 5.42], [5.88, 4.48, 0.81], [5.85, 9.96, 1.56], [10.29, 3.86, 4.57], [8.63, 6.02, 9.53], [8.74, 8.64, 9.15], [4.96, 4.41, 8.1], [4.94, 3.44, 2.97], [1.27, 7.64, 8.51], [7.6, 10.35, 7.73], [9.05, 6.42, 1.11], [8.68, 1.17, 4.34], [10.4, 7.53, 4.74], [4.25, 5.77, 4.26], [0.84, 2.63, 6.54], [1.77, 7.43, 0.77], [7.98, 4.63, 7.2], [6.71, 6.37, 5.59], [5.23, 0.2, 6.69], [9.85, 6.67, 7.27]], "Si": [[2.44, 1.48, 3.77], [9.0, 8.92, 2.48], [9.91, 4.9, 3.34], [9.97, 8.97, 5.33], [8.31, 2.09, 9.42], [1.45, 6.01, 1.52], [3.7, 6.88, 3.05], [7.27, 1.96, 4.06], [8.45, 7.46, 0.01], [1.33, 0.79, 9.46], [10.68, 2.87, 7.91], [9.24, 10.02, 10.15], [3.48, 1.87, 0.79], [6.2, 0.38, 7.94], [4.74, 1.1, 5.43], [1.09, 6.8, 4.37], [10.02, 0.7, 3.52], [6.27, 8.35, 1.8], [5.66, 7.3, 6.57], [7.81, 2.89, 6.97], [4.99, 2.88, 7.66], [9.09, 5.53, 8.05], [3.85, 5.62, 8.32], [7.9, 8.75, 7.61], [0.86, 2.94, 4.91], [5.95, 3.16, 1.75], [3.66, 0.48, 8.96]]}}, "density": {"method": "The volume that VASP's r²SCAN+rVV10 gave after the learned potential's quench.", "known_error": "It was 4% from the measured density (root mean square) in 45 oxide glasses and dense films.", "g_per_cm3": 2.8}, "thermal_conductivity": {"method": "Calculated by the harmonic theory of Allen and Feldman, in r²SCAN+rVV10 without spin, by our plane-wave PAW DFT code. That relaxed the cell's atoms again at its volume, to 0.003 eV/Å, and found its force constants by perturbation theory, at 500 eV and Γ. They were interpolated to 4×4×4 wavevectors, with the long-ranged forces of the Born charges. A mode's diffusivity sums its couplings to the others by the heat flux, and we gave that sum's delta function a Gaussian's standard deviation of 1.6 meV, which is four spacings of the lower half of the modes. The modes have Bose–Einstein statistics, and the structure is frozen at every temperature. Anharmonicity, the long free paths of sound waves, any electrons' heat and a film's interfaces are left out.", "known_error": "It usually reads low, and it failed its check on films. For about 55 bulk oxide glasses at room temperature, it gave a median 0.8 of the measured value, and 0.65 to 1.1 for eight in ten. About a quarter of those were measured as diffusivities, which we multiplied by our own heat capacities. For 19 oxide and nitride films the median was 0.8 too, but that range was 0.5 to 1.6, and it predicted the changes between one laboratory's films no better than assuming none. In–Zn and In–Ga–Zn oxides read 0.45 to 0.75, and no oxide of Hf or Zr could be checked. Other temperatures are nearly unchecked, and the cold values can be much lower still, as Si₃N₄'s was at 100 K.", "at_300_k_w_per_m_k": 1.21, "along_x_y_and_z_at_300_k_w_per_m_k": [1.2, 1.04, 1.4], "by_temperature_w_per_m_k": {"100 K": 0.483, "150 K": 0.751, "200 K": 0.952, "250 K": 1.1, "300 K": 1.21, "400 K": 1.36, "500 K": 1.46, "600 K": 1.52}}, "dielectric_response": {"method": "Perturbation theory in r²SCAN+rVV10 by our DFT code, on a shifted 2×2×2 mesh, with the ions' part from the harmonic modes at Γ. One soft mode can dominate that part in a cell.", "known_error": "These weren't themselves checked against measurements. In 356 oxide cells both constants were a median 2% above those of a method in VASP, whose static constant erred by about 25% against measured oxides. That one was 1.6 to 1.8 times too high for five of nine films with much La or Zr, and only 0.4 to 0.6 of the four highest measured constants, those of Nb₂O₅, SrTa₂O₆, LaLuO₃ and a bismuth borate.", "electronic_dielectric_constant": 3.26, "static_dielectric_constant": 7.32, "mean_born_charges_e": {"Al": 2.67, "N": -2.24, "O": -1.9, "Si": 3.16}}, "run_times": ["r²SCAN+rVV10 relaxation, perturbation theory with a field and Allen–Feldman sums in our DFT code (102 atoms): 446 s on 16 vCPUs (AMD EPYC)."]}